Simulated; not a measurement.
{"formula": "C20H26O16Zn2", "space_group": "P-1", "property": "band gap under pressure", "method": {"name": "r²SCAN+rVV10, from cells of slightly less and more volume with the shape and atoms relaxed, at 0 K", "program": "dft", "known_error": "In our tests of r²SCAN on nine mostly stiff crystals without moments, the gap's dE/d ln V was on average 1.0 eV from the measured one and its dE/dP 7 meV per GPa, though a soft crystal's error per GPa can be many times that."}, "notes": ["Its molecules, chains or layers are only weakly bound to one another, so the modulus, and any slope per GPa, is rough.", "The remaining notes are on the crystal's structure and ground state.", "The gap in r²SCAN+rVV10 is typically 20 to 30% too narrow, by our tests."], "structure": {"cell": {"a": 7.463, "b": 8.517, "c": 9.755, "alpha": 68.81, "beta": 77.68, "gamma": 85.86}, "sites": [["Zn", "2i", 0.0336, 0.1458, 0.1134], ["H", "2i", 0.1035, 0.1258, 0.5595], ["H", "2i", 0.1724, 0.5813, 0.9759], ["H", "2i", 0.2554, 0.5138, 0.6967], ["H", "2i", 0.2828, 0.6057, 0.2282], ["H", "2i", 0.3162, 0.8908, 0.0787], ["H", "2i", 0.2473, 0.8074, 0.5998], ["H", "2i", 0.2969, 0.7385, 0.899], ["H", "2i", 0.2783, 0.887, 0.2434], ["H", "2i", 0.3724, 0.0609, 0.3874], ["H", "2i", 0.4144, 0.0375, 0.6422], ["H", "2i", 0.4362, 0.3056, 0.0259], ["H", "2i", 0.4383, 0.1138, 0.0851], ["H", "2i", 0.466, 0.7094, 0.5866], ["C", "2i", 0.1485, 0.1933, 0.802], ["C", "2i", 0.1599, 0.3063, 0.2595], ["C", "2i", 0.153, 0.2523, 0.5312], ["C", "2i", 0.1825, 0.3083, 0.6419], ["C", "2i", 0.1878, 0.3617, 0.382], ["C", "2i", 0.2413, 0.473, 0.6065], ["C", "2i", 0.2525, 0.5238, 0.3449], ["C", "2i", 0.2772, 0.5801, 0.4571], ["C", "2i", 0.3756, 0.8007, 0.5233], ["C", "2i", 0.4684, 0.9704, 0.4439], ["O", "2i", 0.0816, 0.164, 0.2984], ["O", "2i", 0.1283, 0.2613, 0.8999], ["O", "2i", 0.146, 0.0364, 0.8315], ["O", "2i", 0.1881, 0.6874, 0.8901], ["O", "2i", 0.2151, 0.3968, 0.1248], ["O", "2i", 0.2669, 0.9579, 0.141], ["O", "2i", 0.3362, 0.7421, 0.411], ["O", "2i", 0.479, 0.7884, 0.9644]], "relaxed_in": "r²SCAN+rVV10", "starting_structure": "a measured one from the Crystallography Open Database"}, "values": {"gap_slope_with_pressure_meV_per_GPa": -76.3, "gap_slope_with_log_volume_eV": 1.66, "least_direct_gap_slope_with_log_volume_eV": 1.44, "hydrostatic_bulk_modulus_GPa": 21.8}, "ground_state": {"method": "r²SCAN+rVV10", "program": "dft", "energy_above_hull_meV_per_atom": 138, "band_gap_eV": 2.91, "magnetic_order": "none"}, "notes_on_the_results": {"notes": ["With 2% less and more volume (steps of 0.02 in ln V), and the shape and atoms relaxed, the pressure changes by +0.47 and −0.41 GPa, which is a bulk modulus of 21.8 GPa. Each 1% of volume changes a by 0.67%, b by 0.10% and c by 0.05%, and the angles too.", "The r²SCAN+rVV10 gap changes by −34 meV when squeezed and by +32 meV when stretched, so dE/d ln V is 1.66 eV and dE/dP is −76.3 meV per GPa.", "The least direct gap changes by −30 meV when squeezed and by +28 meV when stretched, so its dE/d ln V is 1.44 eV and its dE/dP is −66.1 meV per GPa."]}, "run_times": {"this_property": ["r²SCAN+rVV10 relaxation in a fixed cell, 11 runs (64 atoms, 80 k-points): from 53 s (8 steps) to 3.8 min (9 steps) on 16 vCPUs, summing to 20 min.", "r²SCAN+rVV10 single point with band energies, 3 runs (64 atoms, 18 k-points, bands at 58 k-points): 14 to 29 s each on 16 vCPUs, summing to 63 s.", "Together these used 5.6 vCPU-hours."]}}